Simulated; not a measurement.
{"material": "amorphous Al₀.₇P₀.₃O₁.₈ on InAs", "family": "amorphous insulators on silicon, germanium and other cubic channels", "design": {"channel": "InAs", "host": "Al", "guest": "P", "share": 0.3, "nitrogen": 0}, "what": "one cell of amorphous Al₀.₇P₀.₃O₁.₈", "formula": "Al28O72P12", "method": "Quenched from the melt with the learned potential PET-MAD, which also gave the vibrations, and relaxed with its cell in r²SCAN (our DFT code). The gap with vibrations is from one snapshot, so its difference from the gap at rest is noisy. A gap is at Γ. It passes over one filled level for every 20 anions, and up to as many empty ones that are spread over fewer than ten atoms. The optical permittivity is from r²SCAN in VASP.", "check_against_measurements": {"summary": "This method failed its check, against internal photoemission from one group on 12 channels and photoemission from seven groups on silicon. Between channels, a change in the insulator's conduction edge over the channel's valence edge was 0.68 eV off (root mean square), where 0.5 was allowed and predicting no change gives 0.70. A change of insulator was 0.69 eV off for electrons, against 0.64, and 0.87 for holes, against 0.92. Without silica, both were about twice as far off as predicting no change. Against internal photoemission, the conduction edges of insulators other than silica lay 0.5 eV too low on silicon, on average, and 0.5 eV too high on germanium. Barriers for holes were 0.7 eV too high on average, and Al₂O₃'s and HfO₂'s on silicon 0.9 to 2.3 eV too high. Nine of the alloy channels weren't compared, SiGe among them. The channel's gap, which the barrier for electrons subtracts, is unchecked, as are the density, the permittivity and the bonds.", "properties": {}}, "caveats": ["By our own rule, a cell is partly crystallised if its cations' strongest Bragg peak is over half a perfect crystal's. Glassy ones have 0.15 to 0.4 of it, and some lie between.", "The hybrid's gaps of these glasses can miss those of real films by about 2 eV either way. Silica's is 9.9 eV against a measured 8.9 (Afanas'ev and Stesmans, 2000)."], "quench_ps": 13.8, "partly_crystallised": false, "density_g_cm3": 2.424, "optical_permittivity_zz": 2.26, "gap_ev": {"r2scan": 4.906, "hse06": 6.012, "dielectric_dependent_pbe0": 8.725, "dielectric_dependent_pbe0_with_vibrations": 8.355}, "cations": {"Al": {"anions_around": 4.286, "median_bond_angstrom": 1.781}, "P": {"anions_around": 4.0, "median_bond_angstrom": 1.524}}, "largest_force_left_ev_angstrom": 0.026, "structure_from_learned_potential": {"lattice_angstrom": [[11.616, 0.0, 0.0], [0.0, 11.616, 0.0], [0.0, 0.0, 11.616]], "sites_fractional": [["O", 0.4687, 0.5343, 0.3339], ["Al", 0.7261, 0.6893, 0.1742], ["Al", 0.5183, 0.6652, 0.3658], ["Al", 0.8328, 0.1374, 0.4907], ["Al", 0.8486, 0.4093, 0.6204], ["O", 0.3481, 0.3748, 0.1925], ["O", 0.1797, 0.135, 0.1853], ["O", 0.5662, 0.389, 0.1515], ["Al", 0.7956, 0.4616, 0.8718], ["O", 0.089, 0.8782, 0.5916], ["O", 0.4001, 0.9563, 0.2243], ["P", 0.2852, 0.9837, 0.8582], ["Al", 0.5777, 0.7492, 0.6187], ["O", 0.8631, 0.0237, 0.7951], ["O", 0.7396, 0.553, 0.1267], ["O", 0.9771, 0.433, 0.692], ["O", 0.5432, 0.1192, 0.2025], ["O", 0.4188, 0.7755, 0.3373], ["O", 0.3448, 0.6415, 0.8736], ["Al", 0.4442, 0.3188, 0.078], ["P", 0.9576, 0.7584, 0.2994], ["P", 0.8103, 0.7118, 0.76], ["Al", 0.9379, 0.2777, 0.0232], ["Al", 0.224, 0.1188, 0.3324], ["O", 0.5454, 0.2826, 0.374], ["O", 0.7082, 0.1664, 0.7672], ["P", 0.0934, 0.4887, 0.6574], ["O", 0.087, 0.2573, 0.0248], ["O", 0.7284, 0.0656, 0.9549], ["Al", 0.1689, 0.6869, 0.1301], ["O", 0.1381, 0.6769, 0.9869], ["Al", 0.9227, 0.9129, 0.8814], ["O", 0.6894, 0.7179, 0.7107], ["O", 0.4572, 0.7273, 0.707], ["O", 0.6513, 0.4441, 0.9372], ["O", 0.7568, 0.3944, 0.74], ["P", 0.585, 0.0075, 0.5101], ["O", 0.8793, 0.208, 0.8999], ["P", 0.7947, 0.1176, 0.855], ["O", 0.193, 0.0494, 0.9288], ["Al", 0.1986, 0.1582, 0.0342], ["O", 0.5277, 0.346, 0.7886], ["Al", 0.0586, 0.9624, 0.4655], ["Al", 0.4718, 0.2384, 0.5011], ["O", 0.944, 0.2376, 0.182], ["O", 0.8193, 0.5388, 0.5385], ["O", 0.1857, 0.0019, 0.4072], ["O", 0.5911, 0.6522, 0.5049], ["Al", 0.6474, 0.2911, 0.714], ["Al", 0.0924, 0.2621, 0.2104], ["O", 0.2556, 0.8042, 0.1886], ["O", 0.5351, 0.7493, 0.9073], ["O", 0.3446, 0.2005, 0.0315], ["O", 0.8565, 0.4057, 0.9968], ["O", 0.5263, 0.5571, 0.8116], ["Al", 0.8122, 0.1768, 0.2213], ["O", 0.385, 0.0682, 0.8318], ["O", 0.2603, 0.5758, 0.179], ["O", 0.8177, 0.2853, 0.5428], ["O", 0.8322, 0.5949, 0.8164], ["O", 0.6874, 0.4434, 0.3736], ["O", 0.6, 0.2946, 0.5732], ["O", 0.9551, 0.0639, 0.4912], ["O", 0.1479, 0.2501, 0.3636], ["O", 0.5708, 0.8883, 0.5609], ["O", 0.7602, 0.0407, 0.1745], ["O", 0.0654, 0.5896, 0.5742], ["Al", 0.1942, 0.6522, 0.8533], ["Al", 0.5426, 0.4146, 0.2972], ["Al", 0.5487, 0.8469, 0.0231], ["O", 0.9959, 0.8659, 0.3596], ["O", 0.4345, 0.4286, 0.9651], ["O", 0.0474, 0.6967, 0.2284], ["O", 0.9236, 0.9257, 0.0266], ["O", 0.0467, 0.886, 0.8064], ["O", 0.8939, 0.7317, 0.6585], ["Al", 0.2209, 0.3484, 0.4599], ["P", 0.38, 0.82, 0.2195], ["Al", 0.7088, 0.4095, 0.0888], ["P", 0.4592, 0.6781, 0.8286], ["O", 0.1589, 0.4006, 0.5883], ["O", 0.1862, 0.748, 0.7338], ["O", 0.2463, 0.4632, 0.3638], ["O", 0.1333, 0.4065, 0.191], ["O", 0.708, 0.0481, 0.5226], ["O", 0.5494, 0.2194, 0.9977], ["O", 0.825, 0.8013, 0.852], ["O", 0.3241, 0.8757, 0.9139], ["O", 0.3806, 0.1251, 0.3442], ["O", 0.4626, 0.7763, 0.1282], ["Al", 0.6458, 0.1223, 0.0752], ["Al", 0.8094, 0.9107, 0.1156], ["Al", 0.4506, 0.113, 0.9598], ["P", 0.1338, 0.8651, 0.7129], ["O", 0.497, 0.0925, 0.5522], ["O", 0.8521, 0.7862, 0.2175], ["O", 0.1518, 0.5287, 0.7675], ["O", 0.6655, 0.6781, 0.3134], ["O", 0.7708, 0.1972, 0.3624], ["O", 0.6872, 0.8149, 0.0885], ["Al", 0.9321, 0.6447, 0.5423], ["Al", 0.7131, 0.5808, 0.4297], ["O", 0.2302, 0.961, 0.7326], ["O", 0.5318, 0.9959, 0.0182], ["Al", 0.6877, 0.3053, 0.4406], ["P", 0.4719, 0.0538, 0.2856], ["P", 0.2495, 0.4562, 0.232], ["P", 0.5292, 0.4395, 0.8789], ["O", 0.5548, 0.9904, 0.374], ["O", 0.736, 0.2537, 0.1162], ["O", 0.3369, 0.2818, 0.5164], ["O", 0.9045, 0.6779, 0.3948]]}, "structure_after_r2scan": {"lattice_angstrom": [[11.754, 0.07, -0.372], [0.07, 11.611, 0.142], [-0.372, 0.142, 11.456]], "sites_fractional": [["O", 0.4705, 0.547, 0.314], ["Al", 0.7291, 0.6899, 0.1787], ["Al", 0.5213, 0.6724, 0.3576], ["Al", 0.8335, 0.1392, 0.4916], ["Al", 0.8518, 0.4064, 0.6225], ["O", 0.3634, 0.3813, 0.1951], ["O", 0.1876, 0.1325, 0.1927], ["O", 0.5679, 0.3884, 0.1458], ["Al", 0.7937, 0.462, 0.8758], ["O", 0.0704, 0.8789, 0.5906], ["O", 0.3986, 0.9636, 0.2154], ["P", 0.2742, 0.9873, 0.8614], ["Al", 0.5759, 0.7426, 0.6175], ["O", 0.8539, 0.0244, 0.7989], ["O", 0.739, 0.5531, 0.1325], ["O", 0.9865, 0.4186, 0.6906], ["O", 0.5398, 0.1244, 0.1997], ["O", 0.4213, 0.7852, 0.3373], ["O", 0.3453, 0.6485, 0.8674], ["Al", 0.4461, 0.3193, 0.0712], ["P", 0.9685, 0.7654, 0.2959], ["P", 0.8118, 0.706, 0.7614], ["Al", 0.9326, 0.2743, 0.0306], ["Al", 0.2314, 0.1175, 0.3449], ["O", 0.5353, 0.2848, 0.3677], ["O", 0.6993, 0.1688, 0.7696], ["P", 0.0983, 0.4799, 0.6616], ["O", 0.0804, 0.252, 0.0334], ["O", 0.7236, 0.0612, 0.9581], ["Al", 0.1696, 0.6897, 0.1298], ["O", 0.1393, 0.6737, 0.9839], ["Al", 0.9187, 0.9097, 0.8842], ["O", 0.6885, 0.7016, 0.7134], ["O", 0.4542, 0.7351, 0.6992], ["O", 0.6512, 0.4456, 0.9348], ["O", 0.7597, 0.3971, 0.7392], ["P", 0.5974, 0.0023, 0.5097], ["O", 0.8711, 0.205, 0.9076], ["P", 0.7874, 0.1154, 0.8598], ["O", 0.1866, 0.0504, 0.9335], ["Al", 0.1978, 0.158, 0.0395], ["O", 0.5291, 0.3549, 0.7769], ["Al", 0.0592, 0.9686, 0.4606], ["Al", 0.473, 0.2312, 0.4954], ["O", 0.9457, 0.2333, 0.1907], ["O", 0.8233, 0.5389, 0.5355], ["O", 0.1919, 0.0038, 0.424], ["O", 0.586, 0.6463, 0.5041], ["Al", 0.6474, 0.2975, 0.7115], ["Al", 0.0963, 0.2581, 0.2113], ["O", 0.2576, 0.8093, 0.179], ["O", 0.5322, 0.7531, 0.9057], ["O", 0.3413, 0.2038, 0.0321], ["O", 0.8554, 0.4052, 0.0058], ["O", 0.5214, 0.563, 0.8071], ["Al", 0.814, 0.1746, 0.2257], ["O", 0.3662, 0.0749, 0.8303], ["O", 0.2593, 0.5763, 0.1851], ["O", 0.8157, 0.2832, 0.5465], ["O", 0.8447, 0.5909, 0.8236], ["O", 0.6775, 0.4424, 0.3727], ["O", 0.5995, 0.2936, 0.5681], ["O", 0.9572, 0.0725, 0.4757], ["O", 0.1519, 0.2477, 0.3681], ["O", 0.5865, 0.8821, 0.5604], ["O", 0.7601, 0.0395, 0.1787], ["O", 0.0646, 0.5846, 0.5811], ["Al", 0.1948, 0.6469, 0.8538], ["Al", 0.5268, 0.4171, 0.2859], ["Al", 0.5444, 0.8503, 0.0215], ["O", 0.0042, 0.8802, 0.3424], ["O", 0.4343, 0.428, 0.9525], ["O", 0.0544, 0.7051, 0.225], ["O", 0.9199, 0.9249, 0.0308], ["O", 0.0369, 0.8836, 0.8081], ["O", 0.8882, 0.728, 0.659], ["Al", 0.2265, 0.3421, 0.4677], ["P", 0.3807, 0.8273, 0.214], ["Al", 0.7085, 0.4105, 0.0932], ["P", 0.4561, 0.6838, 0.8232], ["O", 0.1671, 0.3983, 0.5922], ["O", 0.1741, 0.7472, 0.7352], ["O", 0.262, 0.4534, 0.3686], ["O", 0.1483, 0.3986, 0.1876], ["O", 0.7193, 0.0418, 0.524], ["O", 0.5431, 0.2204, 0.9913], ["O", 0.8236, 0.7986, 0.8504], ["O", 0.3223, 0.8807, 0.9198], ["O", 0.3874, 0.1211, 0.3481], ["O", 0.4631, 0.782, 0.1288], ["Al", 0.6429, 0.1222, 0.0743], ["Al", 0.8062, 0.9123, 0.1139], ["Al", 0.4419, 0.1161, 0.958], ["P", 0.1194, 0.8647, 0.7152], ["O", 0.5118, 0.0865, 0.5505], ["O", 0.8552, 0.7845, 0.2153], ["O", 0.1587, 0.5182, 0.7752], ["O", 0.6699, 0.6817, 0.3179], ["O", 0.7623, 0.1995, 0.3609], ["O", 0.6843, 0.8169, 0.0888], ["Al", 0.9339, 0.6463, 0.5443], ["Al", 0.7034, 0.5741, 0.4345], ["O", 0.2121, 0.9623, 0.7355], ["O", 0.5292, 0.9998, 0.0169], ["Al", 0.6802, 0.304, 0.4369], ["P", 0.4741, 0.0557, 0.2823], ["P", 0.2591, 0.4539, 0.2348], ["P", 0.5283, 0.4425, 0.8716], ["O", 0.562, 0.9883, 0.3705], ["O", 0.7352, 0.2525, 0.1146], ["O", 0.3405, 0.2657, 0.5249], ["O", 0.93, 0.688, 0.3972]]}, "run_times": ["r²SCAN and HSE06 on the channel's crystal in our DFT code (8 atoms): 52 s on 16 vCPUs (AMD EPYC).", "melt, quench and vibrations of the glass with PET-MAD, 6 runs (112 atoms): 2,508 to 2,716 s each on 4 vCPUs (AMD EPYC).", "r²SCAN relaxation of the glass in our DFT code, 6 runs (112 atoms): 93 to 296 s each on 16 vCPUs (AMD EPYC, Intel Xeon).", "levels of the glass in our DFT code, once with HSE06 and twice with dielectric-dependent PBE0, 6 runs (112 atoms): 156 to 320 s each on 16 vCPUs (AMD EPYC).", "melt and quench of the insulator on the channel with PET-MAD, 10 runs (279 atoms): 1,210 to 2,333 s each on 16 vCPUs (AMD EPYC).", "r²SCAN relaxation of the stack in our DFT code, 10 runs (279 atoms): 258 to 650 s each on 16 vCPUs (AMD EPYC, Intel Xeon)."]}